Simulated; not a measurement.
{"formula": "Y4Bi2Sb", "space_group": "I-42d", "property": "electric field gradients and quadrupole couplings", "method": {"name": "r²SCAN+rVV10", "program": "dft", "known_error": "In our tests on 74 crystals, none a known magnet or with a U, 83 quadrupole couplings lay typically 10% from the measured ones, but small ones can be far off, and in four salts with nearly degenerate d orbitals Fe's Mössbauer splittings were mostly 1.6 to 3 times too large."}, "notes": ["The gradients are for atoms at rest. Vzz is the tensor's principal value of largest size. A coupling is the size of eQVzz/h, for the isotope's tabulated quadrupole moment Q (Stone, IAEA, INDC(NDS)-0833, 2021, and for Bi arXiv:2503.19488). The gradients are calculated with harder PAW data than usual, which can change the gradients at elements other than Bi by about a tenth.", "Spin–orbit coupling is left out, which can move the gradients at and beside Bi and Sb. In our tests it moved some heavy elements' by next to nothing, and Bi's in Bi₂Se₃ by over half.", "The gradients are those of the magnetic state, whose order, uneven filling of the orbitals or slight distortion can give a site a gradient or an asymmetry that the structure's symmetry forbids. Where it makes a site's atoms differ, the largest is given. An NQR line leaves out the hyperfine field of that order, which would split it.", "The remaining notes are on the crystal's structure and ground state.", "r²SCAN+rVV10 can give a metal moments that are too large, or that the real one lacks, and can choose the wrong order."], "caution": "Some of these results are doubtful; see the notes after them.", "values": {"sites": {"Y": {"Vzz_1e21_V_per_m2": 0.57, "asymmetry": 0.87}, "Bi": {"Vzz_1e21_V_per_m2": 16.4, "asymmetry": 0.23, "Vzz_axis": "at right angles to c", "isotope": "209Bi", "quadrupole_coupling_size_MHz": 168, "highest_NQR_line_MHz": 27.8}, "Sb": {"Vzz_1e21_V_per_m2": 7.92, "asymmetry": 0.0, "isotope": "121Sb", "quadrupole_coupling_size_MHz": 104, "highest_NQR_line_MHz": 31.2}}}, "structure": {"cell": {"a": 9.293, "c": 9.328}, "sites": [["Y", "16e", 0.0725, 0.1793, 0.2985], ["Bi", "8d", 0.3773, 0.25, 0.125], ["Sb", "4a", 0, 0, 0]], "relaxed_in": "r²SCAN+rVV10", "starting_structure": "a calculated one from the Alexandria database"}, "ground_state": {"method": "r²SCAN+rVV10", "program": "dft", "energy_above_hull_meV_per_atom": 44, "magnetic_order": "ferromagnetic"}, "notes_on_the_results": {"notes": ["By Löwdin's projections, Bi's p orbital along the axis of Vzz holds 1.27 electrons, and the two across it 1.31 each on average. These counts move charge from anions to cations, so they compare only between sites with like neighbours, and to about 0.03 electron. In our tests an imbalance of under 0.2 electron followed the gradient poorly.", "At Y and Sb, a coarser mesh of k-points may change the gradient by up to a quarter, or by 0.04 × 10²¹ V/m² where it is small.", "Where the asymmetry is near 1, Vzz's sign and axis say little."]}, "run_times": {"this_property": ["r²SCAN+rVV10 single point with electric field gradients, 2 runs (14 atoms, spin-polarised, 800 eV cutoff): 2.1 min (6×6×6 k-mesh) and 6.8 min (8×8×8 k-mesh) on 16 vCPUs.", "r²SCAN+rVV10 single point (14 atoms, 6×6×6 k-mesh, spin-polarised): 87 s on 16 vCPUs (Intel Xeon).", "Together these used 2.8 vCPU-hours."]}}